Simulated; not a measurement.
{"formula": "BaSr2As2", "space_group": "P-3m1", "property": "effective masses", "method": {"name": "r²SCAN+rVV10 without spin–orbit coupling or phonons, as the bare bands' conductivity masses, averaged over each edge's carriers at 300 K", "program": "The DFT code and BoltzTraP2 26.3.1", "known_error": "In our tests against HSE06 with spin–orbit coupling, r²SCAN's mean masses were 8% off for the electrons of 12 semiconductors and 13% off for the holes of nine, which were mostly too light."}, "notes": ["A carrier's mass is the harmonic mean over directions.", "The distance to the next band is the least at one k-point, among the states within 0.1 eV of the edge.", "Coordinates of k are in the reciprocal axes of the conventional cell.", "The remaining notes are on the crystal's structure and ground state.", "The gap in r²SCAN+rVV10 is typically 20 to 30% too narrow, by our tests."], "caution": "Some of these results are doubtful; see the notes after them.", "structure": {"cell": {"a": 5.116, "c": 7.905}, "sites": [["Ba", "1a", 0, 0, 0], ["Sr", "2d", "1/3", "2/3", 0.3496], ["As", "2d", "1/3", "2/3", 0.7591]], "relaxed_in": "r²SCAN+rVV10", "starting_structure": "a calculated one from the Alexandria database"}, "values": {"electron_mass_mₑ": 0.75, "electron_masses_by_direction_mₑ": {"in the ab plane": 0.81, "along c": 0.65}, "electron_density_of_states_mass_mₑ": 1.6, "effective_density_of_conduction_states_at_300_K_per_cm3": 4.9e+19, "conduction_bottom_at": "M", "distance_to_the_next_conduction_band_eV": 1.16, "hole_mass_mₑ": 1.7, "hole_masses_by_direction_mₑ": {"in the ab plane": 1.8, "along c": 1.5}, "hole_density_of_states_mass_mₑ": 7.8, "effective_density_of_valence_states_at_300_K_per_cm3": 5.5e+20, "valence_top_at": "near k = (0.17, 0.16, 0.49)", "distance_to_the_next_valence_band_eV": 0.06}, "ground_state": {"method": "r²SCAN+rVV10", "program": "dft", "energy_above_hull_meV_per_atom": 2, "magnetic_order": "none"}, "notes_on_the_results": {"notes": ["HSE06 puts the valence top at Γ, so the holes' masses may differ from these."]}, "run_times": {"this_property": ["r²SCAN+rVV10 single point with band energies, 2 runs (5 atoms, 75 k-points): 5 s (bands at 1 k-point) and 9 s (bands at 50 k-points) on 4 vCPUs (AMD EPYC).", "r²SCAN+rVV10 single point with band energies, 4 runs (5 atoms, 75 k-points): from 6 s (bands at 270 k-points) to 9 s (bands at 320 k-points) on 16 vCPUs (AMD EPYC), summing to 29 s.", "BoltzTraP2, band interpolation and Boltzmann transport (5 atoms, 5 bands, 547 irreducible k-points): 9 s on 4 vCPUs (Intel Xeon).", "Together these used 9.3 vCPU-minutes."]}}